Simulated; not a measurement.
{"property": "segregation of a dopant, solute or vacancy to a planar fault", "host": "Ir", "host_structure": "fcc", "fault": "coherent twin boundary on (1 1 1)", "guest": "Ga on a site of Ir", "series": ["Guests on sites of Ir at the coherent twin boundary on (1 1 1) in fcc Ir"], "definition": "A segregation energy is that of the cell with the guest at a site, less that with it at the reference, 8.9 Å from the fault's middle. A negative one means that the fault binds the guest.", "method": "r²SCAN, with plane waves and PAW, in a fixed periodic cell of 192 sites, in which the faults lie 18 Å apart and the guest 9.4 Å from its images. The learned potential PET-MAD, which knows no charge, relaxed 15 starts, with the guest or its neighbours pushed off each site. r²SCAN relaxed every atom, from each ideal site, keeping each start's symmetry. The plane waves faded out smoothly about a cutoff of 570 eV, with Gaussian smearing of 0.2 eV, and energies are taken to zero width. It was relaxed on 4×4×1 k-points, and its energy is on 7×7×2. The DFT code's search for lower electronic states ran on each final structure, on the coarser mesh, and included magnetic ones. PBEsol and RPBE repeated the main sites as single points on r²SCAN's structures, at 330 and 330 eV. The structures were scaled by 0.996 for PBEsol and 1.011 for RPBE, which brings the pure host to that functional's own volume. There is no spin–orbit coupling, and no vibration or temperature. Neighbours are listed out to 3.32 Å, or to 1.22 times the nearest one's distance if that is more.", "known_errors": "No segregation energy has been checked directly. The changes that they imply in an intrinsic fault's energy missed their check against four measured alloys of Cu and Ag, with 5 to 10% of solute: all fell, as measured, but the median error was 75% (8 mJ/m²), and the three of Cu fell too far. Wider or longer cells, or denser k-meshes, moved the energies of ten substitutional solutes in nonmagnetic elemental metals by 0.005 eV (5%) on average, and at most by 0.02. Larger cells weren't tried in compounds. A search with three times the starts and no symmetry changed one of 13 cases drawn at random, none of them an interstitial, by over 0.01 eV. That was Ni in TiN, by 0.06, which can leave its site in several directions. A metal's expansion is an estimate, corrected by the finer mesh's stress and a guessed stiffness, and can differ by 0.05 Å from its relaxed structure's.", "segregation_energy_on_the_site_nearest_the_fault's_middle_eV": {"r2SCAN": -0.133, "PBEsol": -0.14, "RPBE": -0.128}, "agreement": "The methods agree on the sign. They span 0.012, or 9% of their mean size.", "sites": [{"height_ang": 0.0, "segregation_energy_eV": {"r2SCAN": -0.133, "PBEsol": -0.14, "RPBE": -0.128}, "r2SCAN": {"without_the_guest": {"stacking": "hexagonal", "neighbours_ang": "6 Ir at 2.719, 6 Ir at 2.727", "bader_charge_e": -0.02}, "neighbours_ang": "12 Ir at 2.721", "move_off_the_site_ang": 0.0, "bader_charge_e": 0.91, "segregation_on_the_coarser_mesh_eV": -0.119}}, {"height_ang": -2.23, "segregation_energy_eV": {"r2SCAN": -0.109, "PBEsol": -0.092, "RPBE": -0.088}, "r2SCAN": {"without_the_guest": {"stacking": "cubic", "neighbours_ang": "3 Ir at 2.710, 6 Ir at 2.719, 3 Ir at 2.727", "bader_charge_e": 0.01}, "neighbours_ang": "6 Ir at 2.711, 3 Ir at 2.721, 3 Ir at 2.730", "move_off_the_site_ang": 0.01, "bader_charge_e": 0.94, "segregation_on_the_coarser_mesh_eV": -0.107}}, {"height_ang": -4.44, "segregation_energy_eV": {"r2SCAN": 0.037}, "r2SCAN": {"without_the_guest": {"stacking": "cubic", "neighbours_ang": "3 Ir at 2.710, 9 Ir at 2.720", "bader_charge_e": 0.0}, "neighbours_ang": "6 Ir at 2.714, 6 Ir at 2.720", "move_off_the_site_ang": 0.01, "bader_charge_e": 0.93, "segregation_on_the_coarser_mesh_eV": 0.039}}, {"height_ang": -6.66, "segregation_energy_eV": {"r2SCAN": 0.02}, "r2SCAN": {"without_the_guest": {"stacking": "cubic", "neighbours_ang": "12 Ir at 2.720", "bader_charge_e": 0.0}, "neighbours_ang": "6 Ir at 2.714, 6 Ir at 2.727", "move_off_the_site_ang": 0.0, "bader_charge_e": 0.92, "segregation_on_the_coarser_mesh_eV": 0.03}}, {"height_ang": -8.88, "role": "the reference", "stands_at_eV": 0.0, "r2SCAN": {"without_the_guest": {"stacking": "cubic", "neighbours_ang": "12 Ir at 2.719", "bader_charge_e": 0.0}, "neighbours_ang": "6 Ir at 2.714, 6 Ir at 2.726", "move_off_the_site_ang": 0.0, "bader_charge_e": 0.93}}], "change_in_the_fault's_energy_for_each_percent_of_those_sites_mJ_per_m2": {"about": "It's an estimate for dilute guests spread at random, with no segregation. One part sums the energies on the 5 atomic planes of Ir nearest the fault, and is uncertain by about 2.5, from the reference alone. The other is from the fault's own stress, as each per cent changes the lattice by −0.002%, taken as alike along all axes.", "r2SCAN": -6.9, "its_parts": {"from_the_sites": -6.9, "from_the_lattice": 0.0}}, "relaxation_volume_at_the_reference_from_the_cell's_pressure_r2SCAN_ang3": -0.1, "clean_fault_r2SCAN": {"energy_mJ_per_m2": 203, "expansion_along_the_normal_ang": 0.0, "volume_for_each_site_ang3": 14.22}, "perfect_crystal_r2SCAN": {"space_group": "Fm-3m (225)", "unstrained_cell_to_which_the_indices_refer": {"a_ang": 3.845, "b_ang": 3.845, "c_ang": 3.845, "alpha": 90.0, "beta": 90.0, "gamma": 90.0}, "bulk_modulus_at_fixed_shape_and_sites_GPa": 377}, "structures_r2SCAN": {"about": "The atoms are those nearest the guest, in Å from it, with z along the fault's normal.", "cell_ang": [[8.157, -4.709, 0.0], [0.0, 9.419, 0.0], [0.0, 0.0, 35.528]], "at_a_height_of_0.0_ang": ["Ga 0.000 0.000 0.000", "Ir -1.359 0.785 -2.222", "Ir -1.359 0.785 2.222", "Ir 0.000 -1.569 -2.222", "Ir 0.000 -1.569 2.222", "Ir 1.359 0.785 -2.222", "Ir 1.359 0.785 2.222", "Ir 1.354 2.363 0.000", "Ir 2.723 -0.009 0.000", "Ir -1.369 -2.354 0.000", "Ir 1.369 -2.354 0.000", "Ir -2.723 -0.009 0.000", "Ir -1.354 2.363 0.000", "Ir -2.713 -1.566 -2.225", "Ir -2.713 -1.566 2.225", "Ir 2.713 -1.566 -2.225", "Ir 2.713 -1.566 2.225", "Ir 0.000 3.132 -2.225", "Ir 0.000 3.132 2.225", "Ir -1.358 -0.784 -4.434", "Ir -1.358 -0.784 4.434", "Ir 0.000 1.568 -4.434", "Ir 0.000 1.568 4.434", "Ir 1.358 -0.784 -4.434", "Ir 1.358 -0.784 4.434", "Ir 4.077 2.354 0.000", "Ir 0.000 -4.707 0.000", "Ir -4.077 2.354 0.000", "Ir 4.077 0.787 -2.228", "Ir 4.077 0.787 2.228"], "at_the_reference": ["Ga 0.000 0.000 0.000", "Ir 1.357 2.351 0.000", "Ir 2.714 0.000 0.000", "Ir -1.357 -2.351 0.000", "Ir 1.357 -2.351 0.000", "Ir -2.714 0.000 0.000", "Ir -1.357 2.351 0.000", "Ir 1.362 0.786 -2.227", "Ir -1.362 -0.786 2.227", "Ir 1.362 -0.786 2.227", "Ir 0.000 -1.572 -2.227", "Ir 0.000 1.572 2.227", "Ir -1.362 0.786 -2.227", "Ir 2.713 1.566 2.214", "Ir -2.713 -1.566 -2.214", "Ir 0.000 -3.133 2.214", "Ir 2.713 -1.566 -2.214", "Ir -2.713 1.566 2.214", "Ir 0.000 3.133 -2.214", "Ir 4.078 2.355 0.000", "Ir 0.000 4.709 0.000", "Ir 4.078 -2.355 0.000", "Ir 2.722 -3.138 2.218", "Ir 1.357 -3.927 -2.218", "Ir -1.357 3.927 2.218", "Ir -2.722 3.138 -2.218", "Ir 1.358 0.784 4.444", "Ir -1.358 -0.784 -4.444", "Ir 0.000 -1.568 4.444", "Ir 1.358 -0.784 -4.444"]}, "run_times": ["r²SCAN relaxation of the perfect crystal, in the DFT code (1 atoms): 14 s on 8 vCPUs (AMD EPYC).", "r²SCAN relaxation of a fault, with single points of it and of the perfect crystal, in the DFT code, in which at least one calculation stopped for want of memory (16 atoms): 831 s on 16 vCPUs (AMD EPYC).", "a search of a guest's sites and forms on the learned potential PET-MAD (192 atoms): 102 s on 16 vCPUs (AMD EPYC).", "r²SCAN runs of the wide cell without a guest, in the DFT code (192 atoms): 204 s on 16 vCPUs (Intel Xeon).", "r²SCAN runs of the wide cell without a guest, in the DFT code (192 atoms): 569 s on 32 vCPUs (AMD EPYC).", "r²SCAN relaxation and single point of a guest at one site, in the DFT code, 5 runs (192 atoms): 1,837 to 4,840 s each on 32 vCPUs (AMD EPYC, Intel Xeon).", "PBEsol search for the perfect crystal's volume, in the DFT code (1 atoms): 5 s on 8 vCPUs (AMD EPYC).", "PBEsol single points on r²SCAN's structures, in the DFT code, 3 runs (192 atoms): 1,191 to 2,345 s each on 16 vCPUs (AMD EPYC, Intel Xeon).", "RPBE search for the perfect crystal's volume, in the DFT code (1 atoms): 4 s on 8 vCPUs (AMD EPYC).", "RPBE single points on r²SCAN's structures, in the DFT code, 3 runs (192 atoms): 779 to 2,516 s each on 16 vCPUs (AMD EPYC, Intel Xeon)."]}